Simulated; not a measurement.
{"material": "amorphous Hf₀.₈Ge₀.₂O₂ on Si₃Ge", "family": "amorphous insulators on silicon, germanium and other cubic channels", "design": {"channel": "Si3Ge", "host": "Hf", "guest": "Ge", "share": 0.2, "nitrogen": 0}, "what": "one periodic stack of amorphous Hf₀.₈Ge₀.₂O₂ and Si₃Ge(001), with two interfaces", "formula": "Hf32Ge32O96Si64", "method": "A stack is periodic, with two abrupt interfaces on Si₃Ge(001), and has no native oxide, interlayer, hydrogen or fixed charge. The insulator has just enough extra anions to take the electrons of the faces' cut bonds. The channel is an unstrained, ordered cell of eight atoms, and not a random alloy. The insulator was melted and quenched between the faces by the learned potential PET-MAD, with every mass set to 25 u, under restraints that keep the channel whole, its back bonds free of anions, the anions apart and the film unpolarised. Then r²SCAN relaxed it for up to about eight steps at one k-point, with the channel's inner planes held, and lined up the two sides by the potentials at their atoms. The insulator's edges are medians over 6 cells of the glass alone, which PET-MAD quenched and r²SCAN relaxed. They are from PBE0 with 1/ε∞ of exact exchange, in one snapshot of PET-MAD's zero-point and 300 K vibrations. The channel's edges are HSE06's at r²SCAN's lattice, with the valence edge raised as spin–orbit coupling raises r²SCAN's. The code is our DFT code, but for the channel's lattice and spin–orbit shift and the glass's ε∞, which are VASP's.", "check_against_measurements": {"summary": "This method failed its check, against internal photoemission from one group on 12 channels and photoemission from seven groups on silicon. Between channels, a change in the insulator's conduction edge over the channel's valence edge was 0.68 eV off (root mean square), where 0.5 was allowed and predicting no change gives 0.70. A change of insulator was 0.69 eV off for electrons, against 0.64, and 0.87 for holes, against 0.92. Without silica, both were about twice as far off as predicting no change. Against internal photoemission, the conduction edges of insulators other than silica lay 0.5 eV too low on silicon, on average, and 0.5 eV too high on germanium. Barriers for holes were 0.7 eV too high on average, and Al₂O₃'s and HfO₂'s on silicon 0.9 to 2.3 eV too high. Nine of the alloy channels weren't compared, SiGe among them. The channel's gap, which the barrier for electrons subtracts, is unchecked, as are the density, the permittivity and the bonds.", "properties": {}}, "caveats": ["The potential feels no long-range field, and it sets where the ions near the interface end up, and so the interface's dipole. Melting eight pairs again in r²SCAN moved their mean barriers by up to 0.7 eV, and the standard errors leave that out.", "A stack has a gap if r²SCAN gives it over 0.3 eV at its one k-point. The others are averaged in, and the mean is unsound if they are the majority.", "By our own rule, a cell is partly crystallised if its cations' strongest Bragg peak is over half a perfect crystal's. Glassy ones have 0.15 to 0.4 of it, and some lie between.", "The hybrid's gaps of these glasses can miss those of real films by about 2 eV either way. Silica's is 9.9 eV against a measured 8.9 (Afanas'ev and Stesmans, 2000)."], "against_photoemission": "This very pair wasn't compared. In the check's HfO₂ on Si, the insulator's conduction edge over the channel's valence edge is 0.65 eV below the median of 3 series of measurements (whose values span 0.1 eV), and the barrier for holes is 1.12 eV above the median of 6 series of measurements (whose values span 0.6 eV). In the check's Hf₀.₉Si₀.₁O₂ on Si, the insulator's conduction edge over the channel's valence edge is 0.25 eV below one group's measured value, and the barrier for holes is 0.63 eV above one group's measured value. This design may miss by another amount.", "this_stack": {"electron_barrier_ev": 1.523, "hole_barrier_ev": 3.632, "r2scan_gap_at_one_k_point_ev": 0.188}, "mean_of_all_stacks": {"electron_barrier_ev": 1.816, "hole_barrier_ev": 3.338, "percent_with_a_gap": 50.0}, "partly_crystallised": false, "strongest_bragg_peak_of_the_cations": 0.35, "mean_atom_of_the_channel_faces": {"bonds_to_insulator_anions": 2.125, "bonds_to_insulator_cations": 0.0, "bonds_along_the_face": 0.0, "share_with_under_four_bonds": 0.0}, "largest_force_left_ev_angstrom": 0.077, "quench_ps": 13.8, "structure_from_learned_potential": {"lattice_angstrom": [[10.99, 0.0, 0.0], [0.0, 10.99, 0.0], [0.0, 0.0, 31.375]], "sites_fractional": [["Si", 0.0201, 0.0308, 0.4346], ["Si", 0.2393, 0.2141, 0.4331], ["Si", 0.0379, 0.5099, 0.4376], ["Si", 0.235, 0.7233, 0.4351], ["Si", 0.5377, 0.0217, 0.4465], ["Si", 0.7403, 0.2335, 0.438], ["Si", 0.5232, 0.5312, 0.4397], ["Si", 0.7595, 0.6708, 0.4662], ["Ge", 0.1351, 0.3672, 0.393], ["Si", 0.3895, 0.1113, 0.3953], ["Ge", 0.121, 0.8716, 0.3961], ["Si", 0.3848, 0.6303, 0.3935], ["Ge", 0.6252, 0.3777, 0.3974], ["Si", 0.8794, 0.134, 0.392], ["Ge", 0.6335, 0.8695, 0.4], ["Si", 0.8779, 0.6235, 0.4016], ["Si", 0.0021, 0.2539, 0.3488], ["Ge", 0.2529, 0.9956, 0.3509], ["Si", 0.9935, 0.7481, 0.3525], ["Ge", 0.2574, 0.5025, 0.35], ["Si", 0.5005, 0.2504, 0.3517], ["Ge", 0.7507, 0.9996, 0.3515], ["Si", 0.5053, 0.7573, 0.351], ["Ge", 0.7543, 0.5025, 0.3526], ["Si", 0.1236, 0.1264, 0.3065], ["Si", 0.3764, 0.3736, 0.3065], ["Si", 0.1236, 0.6264, 0.3065], ["Si", 0.3764, 0.8736, 0.3065], ["Si", 0.6236, 0.1264, 0.3065], ["Si", 0.8764, 0.3736, 0.3065], ["Si", 0.6236, 0.6264, 0.3065], ["Si", 0.8764, 0.8736, 0.3065], ["Si", 0.9986, 0.0014, 0.2637], ["Si", 0.2514, 0.2486, 0.2637], ["Si", 0.9986, 0.5014, 0.2637], ["Si", 0.2514, 0.7486, 0.2637], ["Si", 0.4986, 0.0014, 0.2637], ["Si", 0.7514, 0.2486, 0.2637], ["Si", 0.4986, 0.5014, 0.2637], ["Si", 0.7514, 0.7486, 0.2637], ["Ge", 0.1236, 0.3736, 0.2199], ["Si", 0.3764, 0.1264, 0.2199], ["Ge", 0.1236, 0.8736, 0.2199], ["Si", 0.3764, 0.6264, 0.2199], ["Ge", 0.6236, 0.3736, 0.2199], ["Si", 0.8764, 0.1264, 0.2199], ["Ge", 0.6236, 0.8736, 0.2199], ["Si", 0.8764, 0.6264, 0.2199], ["Si", 0.9986, 0.2486, 0.1751], ["Ge", 0.2514, 0.0014, 0.1751], ["Si", 0.9986, 0.7486, 0.1751], ["Ge", 0.2514, 0.5014, 0.1751], ["Si", 0.4986, 0.2486, 0.1751], ["Ge", 0.7514, 0.0014, 0.1751], ["Si", 0.4986, 0.7486, 0.1751], ["Ge", 0.7514, 0.5014, 0.1751], ["Si", 0.1236, 0.1264, 0.1314], ["Si", 0.3764, 0.3736, 0.1314], ["Si", 0.1236, 0.6264, 0.1314], ["Si", 0.3764, 0.8736, 0.1314], ["Si", 0.6236, 0.1264, 0.1314], ["Si", 0.8764, 0.3736, 0.1314], ["Si", 0.6236, 0.6264, 0.1314], ["Si", 0.8764, 0.8736, 0.1314], ["Si", 0.9961, 0.0068, 0.0903], ["Si", 0.2531, 0.2474, 0.0872], ["Si", 0.9986, 0.5044, 0.0885], ["Si", 0.2477, 0.7525, 0.09], ["Si", 0.4979, 0.0098, 0.0865], ["Si", 0.7438, 0.254, 0.0892], ["Si", 0.4999, 0.5023, 0.0872], ["Si", 0.7494, 0.7517, 0.086], ["Ge", 0.1223, 0.3736, 0.0465], ["Si", 0.3881, 0.1434, 0.039], ["Ge", 0.1181, 0.878, 0.0487], ["Si", 0.3754, 0.6384, 0.0464], ["Ge", 0.6093, 0.3613, 0.0421], ["Si", 0.8753, 0.1354, 0.0483], ["Ge", 0.6218, 0.8849, 0.042], ["Si", 0.8808, 0.6293, 0.0427], ["Si", 0.9699, 0.2782, 0.004], ["Ge", 0.2585, 0.9907, 0.0036], ["Si", 0.9886, 0.7762, 0.0003], ["Ge", 0.2625, 0.4947, 0.0042], ["Si", 0.4371, 0.2844, 0.9781], ["Ge", 0.7812, 0.9951, 0.9991], ["Si", 0.4692, 0.7841, 0.0016], ["Ge", 0.7577, 0.4848, 0.0016], ["O", 0.5339, 0.9192, 0.6857], ["O", 0.6761, 0.1076, 0.7951], ["O", 0.1719, 0.6185, 0.7102], ["Hf", 0.8835, 0.8151, 0.7509], ["Hf", 0.5814, 0.0265, 0.739], ["O", 0.9855, 0.8859, 0.8864], ["O", 0.7659, 0.178, 0.865], ["O", 0.5215, 0.9386, 0.602], ["O", 0.0294, 0.1446, 0.8766], ["O", 0.0283, 0.2046, 0.9651], ["O", 0.9484, 0.9961, 0.4783], ["Hf", 0.1507, 0.4448, 0.5792], ["O", 0.3024, 0.3939, 0.5493], ["O", 0.4601, 0.4708, 0.4822], ["Hf", 0.5759, 0.3073, 0.6996], ["Hf", 0.2555, 0.7179, 0.6169], ["Hf", 0.8712, 0.0613, 0.8919], ["O", 0.2463, 0.7008, 0.901], ["Hf", 0.0813, 0.2076, 0.6599], ["O", 0.9006, 0.9369, 0.5612], ["O", 0.5451, 0.2747, 0.9412], ["O", 0.1312, 0.1219, 0.4489], ["O", 0.2281, 0.8824, 0.85], ["O", 0.5015, 0.9998, 0.4963], ["Hf", 0.837, 0.3869, 0.629], ["O", 0.0396, 0.772, 0.512], ["Hf", 0.571, 0.3312, 0.5898], ["O", 0.187, 0.5118, 0.9557], ["O", 0.4228, 0.0731, 0.7761], ["O", 0.1742, 0.5449, 0.6332], ["Hf", 0.5987, 0.6364, 0.9139], ["O", 0.0943, 0.7709, 0.6384], ["O", 0.2827, 0.7723, 0.4815], ["O", 0.1992, 0.6248, 0.5585], ["Hf", 0.1454, 0.9006, 0.791], ["Hf", 0.1464, 0.5369, 0.8957], ["O", 0.1424, 0.3515, 0.8862], ["Hf", 0.957, 0.3638, 0.7455], ["O", 0.6186, 0.7109, 0.6329], ["O", 0.0364, 0.8184, 0.7154], ["O", 0.2659, 0.139, 0.8744], ["Ge", 0.9178, 0.8732, 0.5112], ["O", 0.878, 0.8668, 0.9885], ["O", 0.7788, 0.9286, 0.8559], ["Hf", 0.1261, 0.2519, 0.8304], ["O", 0.1904, 0.0068, 0.9489], ["O", 0.9171, 0.2236, 0.626], ["Hf", 0.1444, 0.5885, 0.7744], ["O", 0.2551, 0.7446, 0.7841], ["O", 0.4083, 0.4233, 0.9924], ["O", 0.5634, 0.3512, 0.7645], ["O", 0.7364, 0.3911, 0.5722], ["O", 0.9734, 0.5554, 0.7406], ["O", 0.4147, 0.3694, 0.6796], ["O", 0.6422, 0.1271, 0.4501], ["Hf", 0.8547, 0.0452, 0.6072], ["O", 0.7586, 0.9414, 0.7364], ["O", 0.3066, 0.2575, 0.4765], ["O", 0.616, 0.6351, 0.7561], ["Ge", 0.6171, 0.8658, 0.6412], ["Hf", 0.1415, 0.9231, 0.6752], ["O", 0.7008, 0.4111, 0.8686], ["Hf", 0.6153, 0.7095, 0.8134], ["O", 0.7929, 0.5715, 0.5023], ["Hf", 0.7205, 0.2999, 0.8177], ["O", 0.3602, 0.8732, 0.9857], ["O", 0.0822, 0.3993, 0.7929], ["O", 0.6157, 0.6413, 0.4553], ["Hf", 0.0092, 0.6464, 0.6793], ["O", 0.6961, 0.1648, 0.7208], ["Hf", 0.7527, 0.5521, 0.7301], ["O", 0.7054, 0.1102, 0.5721], ["O", 0.6633, 0.2949, 0.6422], ["O", 0.9655, 0.9702, 0.7784], ["O", 0.4797, 0.1384, 0.6965], ["O", 0.7958, 0.4349, 0.7797], ["O", 0.4571, 0.1632, 0.6026], ["O", 0.7878, 0.8029, 0.4894], ["Hf", 0.4196, 0.4281, 0.794], ["O", 0.8234, 0.3917, 0.6976], ["O", 0.9911, 0.6143, 0.8808], ["O", 0.0107, 0.0245, 0.6469], ["Hf", 0.3329, 0.7152, 0.8438], ["Hf", 0.4054, 0.0414, 0.6487], ["Ge", 0.5679, 0.3648, 0.8953], ["Hf", 0.8537, 0.0993, 0.7526], ["O", 0.0744, 0.7579, 0.9592], ["O", 0.918, 0.5424, 0.6396], ["O", 0.9741, 0.4079, 0.5697], ["O", 0.1781, 0.0948, 0.7986], ["O", 0.8751, 0.3782, 0.9861], ["O", 0.4649, 0.5888, 0.8164], ["O", 0.2289, 0.5573, 0.8359], ["Hf", 0.4025, 0.142, 0.8365], ["O", 0.3808, 0.6245, 0.6579], ["O", 0.0262, 0.7483, 0.8018], ["O", 0.7263, 0.6817, 0.8697], ["O", 0.2999, 0.4829, 0.7517], ["O", 0.7894, 0.055, 0.9473], ["O", 0.2198, 0.9643, 0.7343], ["Hf", 0.2621, 0.4662, 0.6862], ["O", 0.3039, 0.2964, 0.8136], ["O", 0.1442, 0.6106, 0.4474], ["O", 0.8964, 0.2348, 0.7939], ["O", 0.0054, 0.447, 0.4827], ["Ge", 0.3944, 0.348, 0.5086], ["Ge", 0.1931, 0.7601, 0.5274], ["Hf", 0.8971, 0.7446, 0.8541], ["O", 0.6204, 0.5035, 0.6842], ["O", 0.7073, 0.5451, 0.953], ["Ge", 0.5303, 0.5831, 0.6473], ["O", 0.794, 0.2871, 0.4821], ["O", 0.7577, 0.9339, 0.6416], ["O", 0.5008, 0.7526, 0.8672], ["Ge", 0.6462, 0.9934, 0.835], ["O", 0.8327, 0.7004, 0.7023], ["O", 0.5883, 0.887, 0.7957], ["Hf", 0.1661, 0.1929, 0.9245], ["Hf", 0.15, 0.8573, 0.912], ["O", 0.1097, 0.3622, 0.6994], ["O", 0.5142, 0.4937, 0.6014], ["O", 0.1691, 0.3073, 0.6185], ["Hf", 0.5434, 0.0691, 0.5541], ["O", 0.2601, 0.8437, 0.5679], ["O", 0.518, 0.2902, 0.8461], ["O", 0.5161, 0.259, 0.5306], ["O", 0.9727, 0.185, 0.7165], ["O", 0.2321, 0.0945, 0.662], ["Ge", 0.27, 0.1281, 0.7467], ["O", 0.3105, 0.2394, 0.9569], ["O", 0.4851, 0.4988, 0.9022], ["Hf", 0.8589, 0.416, 0.5194], ["O", 0.525, 0.0374, 0.8659], ["O", 0.8005, 0.7217, 0.797], ["O", 0.534, 0.7347, 0.9597], ["O", 0.3066, 0.875, 0.6502]]}, "structure_after_r2scan": {"lattice_angstrom": [[10.99, 0.0, 0.0], [0.0, 10.99, 0.0], [0.0, 0.0, 31.375]], "sites_fractional": [["Si", 0.0214, 0.0244, 0.4344], ["Si", 0.2362, 0.2124, 0.4321], ["Si", 0.0327, 0.5051, 0.4346], ["Si", 0.2305, 0.7174, 0.4354], ["Si", 0.5328, 0.0197, 0.4454], ["Si", 0.7391, 0.2275, 0.4392], ["Si", 0.5223, 0.5255, 0.4406], ["Si", 0.7606, 0.6609, 0.4665], ["Ge", 0.1334, 0.3638, 0.3908], ["Si", 0.3885, 0.1109, 0.394], ["Ge", 0.1219, 0.8677, 0.3961], ["Si", 0.3825, 0.6248, 0.3951], ["Ge", 0.6256, 0.3736, 0.3988], ["Si", 0.8795, 0.1307, 0.3935], ["Ge", 0.6202, 0.8762, 0.396], ["Si", 0.8748, 0.6212, 0.3999], ["Si", 0.9987, 0.2497, 0.3483], ["Ge", 0.2512, 0.9944, 0.3507], ["Si", 0.9933, 0.7469, 0.3521], ["Ge", 0.2566, 0.5014, 0.3495], ["Si", 0.5012, 0.2502, 0.3517], ["Ge", 0.7526, 0.9998, 0.3514], ["Si", 0.5, 0.7503, 0.3509], ["Ge", 0.7515, 0.4997, 0.3523], ["Si", 0.1236, 0.1264, 0.3065], ["Si", 0.3764, 0.3736, 0.3065], ["Si", 0.1236, 0.6264, 0.3065], ["Si", 0.3764, 0.8736, 0.3065], ["Si", 0.6236, 0.1264, 0.3065], ["Si", 0.8764, 0.3736, 0.3065], ["Si", 0.6236, 0.6264, 0.3065], ["Si", 0.8764, 0.8736, 0.3065], ["Si", 0.9986, 0.0014, 0.2637], ["Si", 0.2514, 0.2486, 0.2637], ["Si", 0.9986, 0.5014, 0.2637], ["Si", 0.2514, 0.7486, 0.2637], ["Si", 0.4986, 0.0014, 0.2637], ["Si", 0.7514, 0.2486, 0.2637], ["Si", 0.4986, 0.5014, 0.2637], ["Si", 0.7514, 0.7486, 0.2637], ["Ge", 0.1236, 0.3736, 0.2199], ["Si", 0.3764, 0.1264, 0.2199], ["Ge", 0.1236, 0.8736, 0.2199], ["Si", 0.3764, 0.6264, 0.2199], ["Ge", 0.6236, 0.3736, 0.2199], ["Si", 0.8764, 0.1264, 0.2199], ["Ge", 0.6236, 0.8736, 0.2199], ["Si", 0.8764, 0.6264, 0.2199], ["Si", 0.9986, 0.2486, 0.1751], ["Ge", 0.2514, 0.0014, 0.1751], ["Si", 0.9986, 0.7486, 0.1751], ["Ge", 0.2514, 0.5014, 0.1751], ["Si", 0.4986, 0.2486, 0.1751], ["Ge", 0.7514, 0.0014, 0.1751], ["Si", 0.4986, 0.7486, 0.1751], ["Ge", 0.7514, 0.5014, 0.1751], ["Si", 0.1236, 0.1264, 0.1314], ["Si", 0.3764, 0.3736, 0.1314], ["Si", 0.1236, 0.6264, 0.1314], ["Si", 0.3764, 0.8736, 0.1314], ["Si", 0.6236, 0.1264, 0.1314], ["Si", 0.8764, 0.3736, 0.1314], ["Si", 0.6236, 0.6264, 0.1314], ["Si", 0.8764, 0.8736, 0.1314], ["Si", 0.9964, 0.0051, 0.0904], ["Si", 0.2523, 0.2461, 0.0875], ["Si", 0.9984, 0.5024, 0.0887], ["Si", 0.2492, 0.7498, 0.09], ["Si", 0.4996, 0.0068, 0.0859], ["Si", 0.7424, 0.2548, 0.0897], ["Si", 0.5009, 0.4992, 0.0869], ["Si", 0.7485, 0.7503, 0.0865], ["Ge", 0.1177, 0.3676, 0.0463], ["Si", 0.3807, 0.1349, 0.0389], ["Ge", 0.1136, 0.8699, 0.0492], ["Si", 0.3723, 0.6312, 0.0456], ["Ge", 0.6033, 0.3528, 0.0413], ["Si", 0.8695, 0.1305, 0.0492], ["Ge", 0.6184, 0.8767, 0.0409], ["Si", 0.8737, 0.6223, 0.0433], ["Si", 0.9622, 0.2715, 0.0052], ["Ge", 0.2521, 0.9791, 0.0037], ["Si", 0.9812, 0.767, 0.0031], ["Ge", 0.2574, 0.4865, 0.0041], ["Si", 0.4229, 0.2683, 0.9797], ["Ge", 0.7776, 0.9881, 0.0004], ["Si", 0.464, 0.7754, 0.0008], ["Ge", 0.7526, 0.4771, 0.0031], ["O", 0.5221, 0.8984, 0.6832], ["O", 0.6586, 0.0865, 0.7903], ["O", 0.1589, 0.5966, 0.7096], ["Hf", 0.8679, 0.7928, 0.7512], ["Hf", 0.565, 0.9999, 0.7381], ["O", 0.9681, 0.8612, 0.8874], ["O", 0.7328, 0.1196, 0.8606], ["O", 0.5097, 0.9163, 0.5995], ["O", 0.0084, 0.125, 0.8766], ["O", 0.0156, 0.1937, 0.966], ["O", 0.9536, 0.9855, 0.4784], ["Hf", 0.1569, 0.428, 0.5808], ["O", 0.3092, 0.3757, 0.5521], ["O", 0.462, 0.4666, 0.4841], ["Hf", 0.5639, 0.2842, 0.6998], ["Hf", 0.2434, 0.7033, 0.6182], ["Hf", 0.8608, 0.027, 0.8919], ["O", 0.2294, 0.6805, 0.9016], ["Hf", 0.071, 0.1943, 0.6624], ["O", 0.8932, 0.9347, 0.56], ["O", 0.5296, 0.2487, 0.9422], ["O", 0.1313, 0.1177, 0.4481], ["O", 0.2095, 0.8616, 0.8501], ["O", 0.4942, 0.9881, 0.4941], ["Hf", 0.8159, 0.3676, 0.636], ["O", 0.0317, 0.7571, 0.5139], ["Hf", 0.5744, 0.3081, 0.5861], ["O", 0.1737, 0.4966, 0.9562], ["O", 0.404, 0.0523, 0.7742], ["O", 0.1556, 0.5369, 0.6337], ["Hf", 0.5864, 0.6153, 0.9146], ["O", 0.079, 0.7549, 0.6386], ["O", 0.2756, 0.7632, 0.4827], ["O", 0.1983, 0.6072, 0.5583], ["Hf", 0.128, 0.8799, 0.7912], ["Hf", 0.1265, 0.5175, 0.8972], ["O", 0.1268, 0.3327, 0.887], ["Hf", 0.9398, 0.343, 0.7484], ["O", 0.6064, 0.6898, 0.6304], ["O", 0.0198, 0.7966, 0.7149], ["O", 0.248, 0.1245, 0.8745], ["Ge", 0.9156, 0.8646, 0.5113], ["O", 0.8777, 0.8633, 0.9888], ["O", 0.7651, 0.8926, 0.854], ["Hf", 0.1143, 0.2302, 0.833], ["O", 0.1767, 0.9887, 0.9481], ["O", 0.9124, 0.2159, 0.6265], ["Hf", 0.1317, 0.5625, 0.7742], ["O", 0.2341, 0.723, 0.7838], ["O", 0.3986, 0.4119, 0.9891], ["O", 0.5545, 0.3279, 0.765], ["O", 0.7415, 0.3738, 0.574], ["O", 0.9606, 0.5337, 0.7421], ["O", 0.4042, 0.3544, 0.6838], ["O", 0.6398, 0.1208, 0.4498], ["Hf", 0.8437, 0.0342, 0.6076], ["O", 0.7441, 0.9171, 0.7346], ["O", 0.2956, 0.2656, 0.4752], ["O", 0.5869, 0.6086, 0.7559], ["Ge", 0.6045, 0.8444, 0.639], ["Hf", 0.1239, 0.905, 0.6751], ["O", 0.6996, 0.3609, 0.872], ["Hf", 0.5932, 0.6923, 0.8128], ["O", 0.791, 0.5606, 0.5025], ["Hf", 0.7009, 0.274, 0.8164], ["O", 0.3564, 0.8665, 0.9844], ["O", 0.0653, 0.3736, 0.7947], ["O", 0.6164, 0.6366, 0.4545], ["Hf", 0.9973, 0.6262, 0.6795], ["O", 0.68, 0.1362, 0.7165], ["Hf", 0.7349, 0.5357, 0.7349], ["O", 0.6903, 0.1025, 0.5731], ["O", 0.6475, 0.2698, 0.6419], ["O", 0.9501, 0.9518, 0.7768], ["O", 0.4617, 0.1174, 0.6951], ["O", 0.7797, 0.4155, 0.7834], ["O", 0.4428, 0.1415, 0.5998], ["O", 0.7863, 0.7951, 0.4886], ["Hf", 0.4053, 0.4061, 0.7923], ["O", 0.7993, 0.3686, 0.7023], ["O", 0.9714, 0.5957, 0.8822], ["O", 0.993, 0.0102, 0.6478], ["Hf", 0.3125, 0.6945, 0.8443], ["Hf", 0.3905, 0.0237, 0.6471], ["Ge", 0.5579, 0.3335, 0.8961], ["Hf", 0.8355, 0.0766, 0.7507], ["O", 0.0638, 0.741, 0.9611], ["O", 0.9063, 0.5166, 0.6403], ["O", 0.9957, 0.3842, 0.5624], ["O", 0.1685, 0.0722, 0.7997], ["O", 0.8718, 0.3737, 0.986], ["O", 0.4403, 0.5671, 0.8157], ["O", 0.2056, 0.5387, 0.8366], ["Hf", 0.3834, 0.1171, 0.8359], ["O", 0.3703, 0.5987, 0.6546], ["O", 0.0028, 0.7333, 0.8021], ["O", 0.7061, 0.6514, 0.8668], ["O", 0.28, 0.4579, 0.7516], ["O", 0.7804, 0.0383, 0.9465], ["O", 0.2002, 0.9452, 0.7339], ["Hf", 0.244, 0.4414, 0.684], ["O", 0.2909, 0.2759, 0.8127], ["O", 0.1364, 0.6064, 0.4466], ["O", 0.872, 0.2105, 0.7931], ["O", 0.9934, 0.4361, 0.4772], ["Ge", 0.3946, 0.3401, 0.5082], ["Ge", 0.1861, 0.7443, 0.5283], ["Hf", 0.8761, 0.7197, 0.853], ["O", 0.6154, 0.4837, 0.6828], ["O", 0.6992, 0.5337, 0.9533], ["Ge", 0.5222, 0.56, 0.6461], ["O", 0.7904, 0.2753, 0.4845], ["O", 0.7448, 0.9146, 0.6371], ["O", 0.4818, 0.73, 0.866], ["Ge", 0.6413, 0.9848, 0.8361], ["O", 0.8184, 0.6753, 0.7032], ["O", 0.5773, 0.8698, 0.7947], ["Hf", 0.1524, 0.1748, 0.9268], ["Hf", 0.1342, 0.8367, 0.9134], ["O", 0.0866, 0.3474, 0.7018], ["O", 0.5153, 0.4676, 0.6007], ["O", 0.1798, 0.3092, 0.6293], ["Hf", 0.5324, 0.0483, 0.5536], ["O", 0.2466, 0.8298, 0.5694], ["O", 0.5042, 0.2649, 0.8458], ["O", 0.512, 0.2422, 0.5274], ["O", 0.9581, 0.1667, 0.7166], ["O", 0.2159, 0.0747, 0.6588], ["Ge", 0.253, 0.107, 0.7472], ["O", 0.2946, 0.2267, 0.9573], ["O", 0.4834, 0.4726, 0.9], ["Hf", 0.8623, 0.4048, 0.5199], ["O", 0.5047, 0.01, 0.8624], ["O", 0.7795, 0.6863, 0.7932], ["O", 0.5241, 0.7238, 0.958], ["O", 0.2923, 0.8564, 0.6517]]}, "definitions": "The barrier for holes is the channel's valence edge less the insulator's, and that for electrons is the insulator's conduction edge less the channel's. By our own rule, the glass's valence edge passes over one filled level for every 20 anions, which in oxides usually puts it 0.2 to 0.7 eV under the highest, and with nitrogen can put it further. Its conduction edge passes over up to as many empty levels that are spread over fewer than ten atoms.", "run_times": ["r²SCAN and HSE06 on the channel's crystal in our DFT code (8 atoms): 120 s on 16 vCPUs (Intel Xeon).", "melt, quench and vibrations of the glass with PET-MAD, 6 runs (105 atoms): 1,122 to 1,193 s each on 4 vCPUs (Intel Xeon).", "r²SCAN relaxation of the glass in our DFT code, 6 runs (105 atoms): 299 to 1,637 s each on 16 vCPUs (Intel Xeon).", "levels of the glass in our DFT code, once with HSE06 and twice with dielectric-dependent PBE0, 6 runs (105 atoms): 559 to 3,301 s each on 16 vCPUs (Intel Xeon).", "melt and quench of the insulator on the channel with PET-MAD, 10 runs (224 atoms): 537 to 1,112 s each on 16 vCPUs (AMD EPYC, Intel Xeon).", "r²SCAN relaxation of the stack in our DFT code, 10 runs (224 atoms): 245 to 516 s each on 16 vCPUs (AMD EPYC, Intel Xeon)."]}